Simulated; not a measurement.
{"formula": "Ta3O7F", "space_group": "Cmmm", "property": "surface energy and band edges", "of": {"face": "(1 3 1)", "termination": "half a plane of OF, with 2 O at 0.26 Å beneath it as cut"}, "method": {"name": "r²SCAN on a slab, with HSE06 for the band edges that are marked so", "program": "dft", "known_error": "In our tests on ten faces, ionisation energies were on average 0.4 eV off in HSE06 and 0.8 in r²SCAN, and up to 1.1 and 1.7 too low (MgO), and seven faces' affinities 0.3 and 0.4 eV off on average, and up to 0.9 and 1.2; the surface energy is untested."}, "notes": ["The band edges are the crystal's own, and leave out the face's states in the gap.", "The cut leaves half of one plane on each side, and a face that ends in a whole plane can have very different values.", "The cut breaks 12.6 Ta–O (1.90 to 2.20 Å) and 1.8 Ta–F (1.95 Å) bonds per nm², for the two new faces together.", "The slab is bare and stoichiometric. A learned potential (PET-OMat) chose its cut and starting positions, from which r²SCAN relaxed it, with its middle held. A reconstruction may have been missed.", "The values leave out spin–orbit coupling.", "The remaining notes are on the crystal's structure and ground state.", "The gap in r²SCAN is typically 20 to 30% too narrow, by our tests."], "caution": "Some of these results are doubtful; see the notes after them.", "structure": {"cell": {"a": 6.625, "b": 10.353, "c": 3.901}, "sites": [["Ta", "2a", 0, 0, 0], ["Ta", "4i", 0, 0.3162, 0], ["O", "2b", 0.5, 0, 0], ["O", "4j", 0, 0.2998, 0.5], ["O", "8p", 0.1898, 0.1415, 0], ["F", "2d", 0, 0, 0.5]], "relaxed_in": "r²SCAN", "starting_structure": "a calculated one from the Alexandria database", "slab": {"atoms": 176, "thickness_A": 19.3, "surface_cell": {"a": 7.69, "b": 14.56, "gamma": 83.1}}}, "values": {"surface_energy_J_per_m2": 0.92, "ionisation_energy_eV": 8.56, "electron_affinity_eV": 6.03, "ionisation_energy_hse06_eV": 9.35, "electron_affinity_hse06_eV": 5.84, "gap_at_face_eV": 2.18, "filled_surface_states_above_valence_top_eV": 0.35, "tensile_surface_stress_averaged_over_directions_N_per_m": 1.2, "outer_atoms_move_out_from_slab_middle_A": {"F": 0.65, "O": -0.14}}, "ground_state": {"method": "r²SCAN", "program": "dft", "energy_above_hull_meV_per_atom": 62, "magnetic_order": "none"}, "notes_on_the_results": {"notes": ["Relaxing forms new Ta–O bonds of 1.88 Å in place of severed ones.", "It moves O atoms by up to 2.4 Å, so the values are of a face that has rearranged, and may no longer end as it was cut.", "The surface stress isn't converged with thickness: a thinner slab gives 1.0 N/m.", "The remaining notes are on the crystal's structure and ground state.", "The crystal lies 62 meV per atom above another structure of this formula, one from the Materials Project in space group Cmmm too but with its atoms arranged differently."]}, "run_times": {"this_property": ["The learned potential PET-OMat, first guess at the structure, which DFT may not use (11 atoms): 10 s on 4 vCPUs (AMD EPYC).", "The learned potential PET-OMat, screening and relaxations of candidate slabs, 3 runs (at most 128 atoms): from 55 s (1 face) to 13 min (13 faces) on 16 vCPUs (AMD EPYC), summing to 21 min.", "r²SCAN relaxation in a fixed cell, 6 runs (cell with vacuum): from 6 s (22 atoms, 15 k-points, 6 steps) to 2.9 min (176 atoms, 6 k-points, 10 steps) on 16 vCPUs, summing to 5.2 min.", "r²SCAN single point, 8 runs: from 5 s (11 atoms, 96 k-points) to 58 s (44 atoms, 8 k-points, cell with vacuum) on 4 vCPUs, summing to 2.8 min.", "r²SCAN single point, 4 runs (cell with vacuum): from 16 s (66 atoms, 12 k-points) to 85 s (110 atoms, 6 k-points) on 16 vCPUs, summing to 2.9 min.", "r²SCAN single point with band energies, 3 runs (cell with vacuum): from 32 s (66 atoms, 12 k-points, bands at 21 k-points) to 5.0 min (176 atoms, 6 k-points, bands at 17 k-points) on 16 vCPUs, summing to 6.2 min.", "r²SCAN single point with band energies, 2 runs (11 atoms, bands at 1 k-point): 4 s (90 k-points) and 4 s (60 k-points) on 4 vCPUs (AMD EPYC).", "HSE06 single point with band energies (11 atoms, 90 k-points, bands at 3 k-points): 10 s on 16 vCPUs (AMD EPYC).", "HSE06 single point, 3 runs (cell with vacuum): from 25 s (22 atoms, 8 k-points) to 1.9 min (44 atoms, 8 k-points) on 16 vCPUs, summing to 3.8 min.", "Together these used 11 vCPU-hours.", "These runs were for 3 cuts of its faces together."]}}